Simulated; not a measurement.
{"formula": "SrBr2·2H2O", "space_group": "C2/m", "property": "spin–orbit splittings at the band edges", "method": {"name": "r²SCAN with spin–orbit coupling", "program": "dft", "known_error": "In our tests on 11 semiconductors with no atom heavier than tellurium, r²SCAN's split-off energies were typically 5% under the measured ones (in Carrier and Wei, arXiv:cond-mat/0403409), while its gaps are usually too narrow, and its spin splittings have had only one test against measurement (Sakano et al., arXiv:1205.3005)."}, "notes": ["The bands, and so the gap, were made self-consistent with spin–orbit coupling, with no atom moved.", "The crystal has an inversion, which with time reversal keeps every level twofold, so no band's spins are split.", "The remaining notes are on the crystal's structure and ground state.", "The gap in r²SCAN+rVV10 is typically 20 to 30% too narrow, by our tests."], "caution": "The crystal's structure or ground state is in some doubt; see the notes after the results.", "structure": {"cell": {"a": 8.001, "b": 9.284, "c": 4.447, "beta": 97.86}, "sites": [["Sr", "2a", 0, 0, 0], ["O", "4g", 0, 0.2663, 0], ["H", "8j", 0.0656, 0.3297, 0.1452], ["Br", "4i", 0.2621, 0, 0.5582]], "relaxed_in": "r²SCAN+rVV10", "starting_structure": "a calculated one, made by putting other elements into a structure from the Materials Project or the Crystallography Open Database and relaxing it with the learned potential PET-OMat"}, "values": {"r²SCAN_gap_without_the_coupling_eV": 5.11, "r²SCAN_gap_with_the_coupling_eV": 5.05, "valence_top_at": "Γ", "conduction_bottom_at": "Γ", "valence_spin_splitting_meV": 0, "valence_spin_splitting_coefficient_α_eV_Å": 0, "conduction_spin_splitting_meV": 0, "conduction_spin_splitting_coefficient_α_eV_Å": 0}, "ground_state": {"method": "r²SCAN+rVV10", "program": "dft", "energy_above_hull_meV_per_atom": 53, "magnetic_order": "none"}, "notes_on_the_results": {"notes": ["Without the coupling, neither edge is a threefold level that lies clear of the other bands, so no split-off energy is given.", "The remaining notes are on the crystal's structure and ground state.", "The crystal lies 53 meV per atom above another structure of this formula, one built by analogy with a form of BaO₂H₄Br₂, in space group C2/c."]}, "run_times": {"this_property": ["r²SCAN single point, 2 runs (9 atoms): 8 s (64 k-points) and 13 s (224 k-points) on 4 vCPUs (Intel Xeon).", "r²SCAN single point with band energies, 2 runs (9 atoms, 64 k-points): 8 s (bands at 10 k-points) and 18 s (bands at 117 k-points) on 4 vCPUs (Intel Xeon).", "r²SCAN+SOC single point with band energies (9 atoms, 64 k-points, with a search for the band edges over many further k-points): 7 s on 16 vCPUs (Intel Xeon).", "Together these used 5.0 vCPU-minutes."]}}